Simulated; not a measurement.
{"formula": "Sr2MgAu4Si3", "space_group": "P-4m2", "property": "orbital make-up of the electronic states", "method": {"name": "r²SCAN, with Löwdin's projections of the states", "program": "our DFT code", "known_error": "In our tests on 61 crystals, our DFT code and VASP agreed within 0.05 eV on a centre and 1 point on a share nine times in ten, but another choice of orbitals often changes a share by 10 to 60% of itself, and typically moves a centre by 0.1 eV, or by 0.3 for an early metal's d and 0.7 for a metal's p."}, "notes": ["Our DFT code projects the states on free atoms' orbitals, made orthogonal by Löwdin's method, and our own script averages over energy, so counts and shares are approximate.", "A shell's centre is the mean energy of the middle 80% of its filled states, over all its element's atoms, and its marks are the means around their 10% and 90% points. Its count includes its share of the bonds, so a formally empty shell has one too.", "Energies are from the Fermi level, and states are counted down to −12 eV, or −17 for Si 3p. A shell may have gaps between its marks, so its centre is a mean and needn't be a level. Weight in a distant band can pull a mark far out, and the centre too.", "Densities of states are of both spins, and are converged to about 5%, except beside narrow peaks and in dips. Those at the Fermi level are averaged over about 0.1 eV, so beside a steep edge they take in its tail.", "The rest of the states lies in shells that aren't named, such as most elements' outer s, or in no orbital, as between the atoms. Most metals' empty p shells aren't projected on, so their neighbours' counts and shares take in part of that weight.", "The empty d shell of Sr is projected on for the shares, and not for the counts.", "The d shell of Sr is wide enough to take in part of the neighbours' states, so its weight at the Fermi level can be too high.", "These states are calculated without spin–orbit coupling, which would split Au 5d."], "values": {"filled_shells": {"Au 5d": {"electrons_per_atom": 9.7, "centre_eV": -5.39, "lower_mark_eV": -6.5, "upper_mark_eV": -3.8}, "Si 3p": {"electrons_per_atom": 3.5, "centre_eV": -3.22, "lower_mark_eV": -6.6, "upper_mark_eV": -0.5}}, "states_at_the_fermi_level_per_eV_per_atom": 0.42, "mean_states_per_eV_per_atom_in_ranges_from_the_fermi_level": {"−1.5 to 0 eV": 0.41, "−0.3 to 0 eV": 0.38, "0 to 0.3 eV": 0.38, "0 to 1.5 eV": 0.3}, "shares_at_the_fermi_level_percent": {"Si 3p": 36, "Sr 4d": 28, "Au 5d": 11, "the rest": 25}, "states_at_the_fermi_level_per_eV_per_atom_of_its_element": {"Sr 4d": 0.59, "Au 5d": 0.12, "Si 3p": 0.5}}, "structure": {"cell": {"a": 4.409, "c": 10.573}, "sites": [["Sr", "2g", 0, 0.5, 0.2587], ["Mg", "1a", 0, 0, 0], ["Au", "1c", 0.5, 0.5, 0.5], ["Au", "1d", 0, 0, 0.5], ["Au", "2g", 0, 0.5, 0.8622], ["Si", "1b", 0.5, 0.5, 0], ["Si", "2g", 0, 0.5, 0.6281]], "relaxed_in": "r²SCAN", "starting_structure": "a calculated one from the Alexandria database"}, "ground_state": {"method": "r²SCAN", "program": "our DFT code", "energy_above_hull_meV_per_atom": 41, "magnetic_order": "none"}, "notes_on_the_results": {"notes": ["Within 1.5 eV of the Fermi level the density of states, per eV and atom and averaged over about 0.1 eV, is highest (0.50) at −0.80 eV. It stays above half of that from −2.68 to +1.33 eV, which reaches beyond those 1.5 eV. Within 1.5 eV of the Fermi level it is lowest (0.20) at +1.40 eV."]}, "run_times": {"this_property": ["Our DFT code, r²SCAN single point with density of states, 2 runs (10 atoms, 256 k-points, 1,575-point k-mesh for the density of states): 28 to 29 s each on 16 vCPUs (AMD EPYC).", "Of these, the runs added for the analysis of the shells (methods run: r²SCAN) used 7.7 vCPU-minutes.", "Of these, the runs added for the analysis of the Fermi level (methods run: r²SCAN) used 7.5 vCPU-minutes.", "A calculation may also rest on runs that weren't added for it."]}}